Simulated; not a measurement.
{"formula": "AgGaSnSe4", "space_group": "I-4", "property": "large polarons", "method": {"name": "r²SCAN+rVV10, by Fröhlich's model and Feynman's solution of it, from the band masses, the Born charges and the vibrations at Γ, with the response to a field in r²SCAN", "program": "dft", "known_error": "In our tests on six simple semiconductors and halides, the electrons' coupling lay within 20% of the value that follows from measurements in five (listed by Devreese, arXiv:cond-mat/0004497) and was half of it in CuCl (whose measured phonon we took from memory), and holes, edges of d or f bands and compounds of Pb, Bi or Po weren't tested."}, "notes": ["Spin–orbit coupling is left out. Where an edge is made of the levels of Sn or Se, other than s levels, it can change that carrier's mass severalfold, and the other values change with the mass.", "Masses are in electron masses, at the polar phonons' energy from each band edge, and α is the Fröhlich coupling. The model leaves out short-range forces, which can trap a carrier whatever its α.", "The remaining notes are on the crystal's structure and ground state.", "r²SCAN+rVV10 puts Cu's and Ag's filled d levels too high, so such a compound's gap is typically 0.6 to 1.1 eV too narrow, and can close."], "caution": "Some of these results are doubtful; see the notes after them.", "values": {"electron_frohlich_coupling": 0.369, "electron_polaron_binding_meV": 8.3, "electron_polaron_mass_m_e": 0.17, "hole_frohlich_coupling": 0.695, "hole_polaron_binding_meV": 16, "hole_polaron_mass_m_e": 0.72, "mean_longitudinal_polar_phonon_meV": 23}, "structure": {"cell": {"a": 5.878, "c": 10.817}, "sites": [["Ag", "2a", 0, 0, 0], ["Ga", "2c", 0, 0.5, 0.25], ["Sn", "2b", 0, 0, 0.5], ["Se", "8g", 0.2379, 0.2498, 0.6432]], "relaxed_in": "r²SCAN+rVV10", "starting_structure": "a calculated one from the Materials Project"}, "ground_state": {"method": "r²SCAN+rVV10", "program": "dft", "energy_above_hull_meV_per_atom": 11, "magnetic_order": "none"}, "notes_on_the_results": {"notes": ["ε∞ is 7.66 and ε₀ is 10.5, and 1/ε∞ − 1/ε₀, as a mean over directions, is 0.0355. The longitudinal polar modes that screen most lie between 8 and 32 meV. One mean stands for them only roughly.", "Electrons, at Γ: the conductivity mass is 0.16, and α uses ⟨√m⟩² = 0.17. Summed over the polar modes, α is 0.37, and with a mean phonon of 23 meV the length √(ħ/2mω) is 32.0 Å. The polaron is bound by 8.3 meV, and its mass is 0.17.", "Holes, at Γ: the conductivity mass is 0.63, and α uses ⟨√m⟩² = 0.59, over 2 bands. Summed over the polar modes, α is 0.70, and with a mean phonon of 23 meV the length √(ħ/2mω) is 16.9 Å. The polaron is bound by 15.8 meV, and its mass is 0.72. By direction and band, the masses run from about 0.13 to 2.7 or more, so one mass stands for them only roughly.", "With so narrow a calculated gap, ε∞ and a light band's mass can be far off, and the polarons' values with them."]}, "run_times": {"this_property": ["r²SCAN+rVV10 finite-difference Γ-point phonons with their ground state (7 atoms, 128 k-points): 51 s on 16 vCPUs (AMD EPYC).", "r²SCAN DFPT permittivity and Born charges with their ground state (7 atoms, 128 k-points, 432-point k-mesh for the density and further k-points of its own for the field's response): 45 s on 16 vCPUs (AMD EPYC).", "r²SCAN+rVV10 single point with band energies (7 atoms, 4×4×4 k-mesh, bands at 49 k-points): 19 s on 4 vCPUs (AMD EPYC).", "Together these used 27 vCPU-minutes."]}}